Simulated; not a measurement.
{"formula": "ZnTa2O6", "space_group": "Pbcn", "property": "point defect", "of": {"defect": "Al on Zn's site"}, "method": {"name": "r²SCAN supercell at one k-point, searched from several starting structures in PBEsol, relaxed in VASP, given its energies by single points in our DFT code, corrected for its size, and set against HSE06's band edges", "program": "VASP 6.6.1 for the supercells' structures, with our DFT code for their energies, our DFT code for the band edges and the permittivity, and pydefect 0.10.1 for the correction", "known_error": "Twenty donors' levels were 0.15 eV from measured ones on average, but the seven deeper than 0.1 eV were 0.4 off and the worst 1.4; formation energies were 0.5 eV off for Schottky and Frenkel pairs, nearly all in halides, and a like calculation of neutral oxygen vacancies was 0.8 eV off. All those tests but the oxygen vacancies' had VASP's energies for the supercells, and not our DFT code's. The cells weren't relaxed again in our DFT code, which would usually change the energies only slightly."}, "notes": ["Charges from +1 to −1 were calculated, in a supercell of 144 atoms whose images lie 10.1 Å apart. There, at one mean-value k-point, away from Γ, VASP relaxed ten defect structures with PBEsol, and then, with r²SCAN, the best at each charge that the defect held. A relaxation stops, often at its first step in the second functional, once it is predicted to gain under 4 meV more in the first or 8 meV in the second, and that gain is counted. One that runs out of steps may have up to 50 meV left. The size correction (after Kumagai and Oba) uses a static permittivity of 27 to 52 by axis.", "Only the nearest neighbours are listed, so longer bonds may be left out. In such a compound of Ta, HSE06's gap may be too wide as well as too narrow, and the levels' depths err with it. The edges' error also passes into the formation energies of charged states, and of those with a shallow or localised carrier.", "The remaining notes are on the crystal's structure and ground state.", "In a wide-gap oxide of Ti, V, Nb, Ta, Mo or W, the gap in r²SCAN is typically 0 to 15% below the measured edge of absorption, by our tests."], "caution": "Some of these results are doubtful; see the notes after them.", "structure": {"cell": {"a": 4.707, "b": 17.119, "c": 5.059}, "sites": [["Zn", "4c", 0, 0.1022, 0.25], ["Ta", "4c", 0, 0.444, 0.25], ["Ta", "4c", 0, 0.7802, 0.25], ["O", "8d", 0.2187, 0.4646, 0.5719], ["O", "8d", 0.2299, 0.1286, 0.5987], ["O", "8d", 0.239, 0.2106, 0.0738]], "relaxed_in": "r²SCAN", "starting_structure": "a measured one from the Crystallography Open Database"}, "values": {"host_band_gap_eV": 4.65, "stable_charges": [1, 0], "further_charges_may_be_stable": true, "transition_levels": [{"charges": "+1/0", "above_valence_band_eV": null, "below_conduction_band_eV": null}], "formation_energy_with_fermi_level_at_valence_band_top_eV": {"+1": -3.24, "0": null}, "formation_energy_with_fermi_level_in_mid_gap_eV": -0.92, "growth_for_these_energies": {"favours_the_defect": "most", "chemical_potentials_from_elements_at_0_K_eV": {"Al": -3.17, "Zn": 0.0}, "in_equilibrium_with": ["elemental Zn", "solid Ta₂O₅ (structure by analogy)", "solid AlTaO₄ from the Materials Project"]}, "unpaired_electrons": {"+1": 0, "0": 1}}, "ground_state": {"method": "r²SCAN", "program": "our DFT code", "energy_above_hull_meV_per_atom": 0, "magnetic_order": "none"}, "notes_on_the_results": {"notes": ["Aligned by the mean electrostatic potential, HSE06's valence-band top lies 0.80 eV below r²SCAN's, and its conduction-band bottom 0.35 eV above r²SCAN's, whose gap is 3.50 eV with the supercell's settings. These values leave out spin–orbit coupling, which narrows the ground state's gap by 0.09 eV. Unless it is said below, a deep level stays put while those edges move, so its depth changes by that edge's shift.", "The formation energies and levels are from single points in our DFT code with r²SCAN, at the same k-point, on the structures that VASP relaxed: the perfect cell's and the defect's at charges of +1, 0 and −1, and also as the trapped electron distorts it. The elements' energies are our DFT code's too, as the chemical potentials are. The structures, the spins, the orbitals that decide which states count and the relaxation that follows a capture are VASP's. So are r²SCAN's own gap and band edges above.", "It isn't known whether the defect can turn negative.", "At a charge of +1, it has 6 O at 1.89 to 2.11 Å, where Zn had 6 O at 1.97 to 2.35 Å. At a charge of 0 the defect has the localised electron. 43% of its orbital is on one Ta, with 24% in all on two more Ta nearby. The first Ta's 6 bonds to O, of 1.91 to 2.13 Å, lengthen by between 0.00 and 0.05 Å.", "The following capture's numbers are only for information, and aren't settled, since the energy of one of its two charges isn't. At a charge of 0 the defect can capture a hole from the valence-band top, which frees 4.24 eV. The atoms then move, by 1.6 amu^½ Å in mass-weighted distance, and give 0.54 eV to phonons, so the emission peaks at 3.70 eV. Of that relaxation, 0.22 eV is the correction for the cell's size, mostly for the ions' polarisation beyond it. The motion and its forces are only those within the cell. By the forces that set off that motion, the phonons' mean energy is 80 meV, and so the Huang–Rhys factor is 6.8. That makes the band 0.49 eV wide at half its height in the cold, and 0.51 eV at 300 K. The two states' parabolas cross 6.3 eV up, which is the classical barrier to capture without light. Any error in HSE06's gap passes into these energies.", "At a charge of −1 the extra electrons spread widely from each of the search's usual starting structures that settled in PBEsol, whose conduction band lies too low. A DX centre isn't ruled out.", "At a charge of 0 the electron is loosely trapped. In our tests such ones came out up to 1.1 eV deeper than in HSE06, so that charge's energy and levels aren't settled.", "These numbers aren't settled, and are only for information. With the Fermi level at the valence-band top, the formation energy came out at 1.00 eV at a charge of 0. A localised carrier's energy is from an orbital of the distorted cell without it, and moves with its band edge from r²SCAN to HSE06. Counted from the valence-band top, the runs put the level (+1/0) at 4.24 eV.", "O₂ is taken as no richer than at 1000 K and 1 bar, and all else is at 0 K. With the Fermi level less than 3.24 eV above the valence-band top its energy is below zero, so it would form until it had pushed the Fermi level back."]}, "run_times": {"this_property": ["Our DFT code, r²SCAN single point, 6 runs: from 17 s (36 atoms, 24 k-points) to 3.1 min (144 atoms, 1 k-point, charged cell) on 4 vCPUs, summing to 8.2 min.", "Our DFT code, HSE06 single point with band energies (36 atoms, 18 k-points, bands at 5 k-points): 3.6 min on 16 vCPUs (AMD EPYC).", "Our DFT code, r²SCAN single point with band energies (36 atoms, 50 k-points, bands at 4 k-points): 11 s on 16 vCPUs (AMD EPYC).", "Our DFT code, r²SCAN single point with band energies (36 atoms, 50 k-points, bands at 14 k-points): 35 s on 4 vCPUs (Intel Xeon).", "Our DFT code, r²SCAN DFPT Γ-point phonons, permittivity and Born charges with their ground state (36 atoms, 24 k-points, further k-points of its own for the field's response): 2.3 min on 16 vCPUs (AMD EPYC).", "pydefect, finite-size charge corrections, 19 runs: 3 to 13 s each on 4 vCPUs (AMD EPYC), summing to 87 s.", "Its runs, timed or not, include those on the perfect crystal, and any on an element, but not those behind its hull of competing phases."]}}